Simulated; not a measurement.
{"molecule": "InH(OH2)", "what": "The cross section and rate for the ionisation of aquahydridoindium by electrons, with its polarisability, in the gas", "formula": "H3InO", "ligands": {"OH2": "aqua"}, "about": "Each species is calculated as one molecule in vacuum, in its lowest form found. Molecules are chosen to fill series, and some have never been made.", "series": ["The ions of MH(OH2), in the gas", "The ions of In(OH2)X, in the gas", "The ions of InHL (L neutral), in the gas", "The ions of InHₙ(OH2), in the gas"], "method": {"structure": "The lowest form found of the neutral, a singlet, from starts that the learned potential OrbMol-v2 proposed. It was relaxed in ωB97X-D3(BJ), in PySCF.", "cross_section": "The binary-encounter-Bethe (BEB) model of Kim and Rudd (Phys. Rev. A 50, 3954), a formula with no fitted constant, on the binding and kinetic energies of Hartree–Fock orbitals from PySCF 2.15.1. Those are in def2-TZVP. The level with the largest share (98%) of the orbital that ωB97X-D3(BJ)'s ion lacks is moved to ωB97M-V's vertical ionisation energy, as is any that lies above that, and the others keep Hartree–Fock's energies, which are often too deep. The rates depend strongly on those levels, so they're rougher than the peak. It's the total over all the ions that a collision gives, but leaves out excitation followed by autoionisation. Orbitals of like energies are listed together. Atoms beyond Ne have that basis uncontracted, and SBKJC core potentials, after Huo and Kim (Chem. Phys. Lett. 319, 576). Ionisation from those cores is left out.", "on_G₀W₀'s_levels": "The same sum, on ωB97X-D3(BJ)'s orbitals in that basis, with their binding energies from PySCF's G₀W₀ (density-fitted, by analytic continuation), and with no level moved. Each estimates a band of the photoelectron spectrum, without spin–orbit coupling, though beyond about 20 eV a real band often breaks up into satellites. Levels that DFT puts deeper than 40 eV only keep DFT's energies, and are marked so. A level's make-up is Löwdin's, in the free atoms' orbitals.", "dipole_and_polarisability": "ωB97M-V without its VV10 term, in PySCF, with all electrons in x2c-TZVPPall and diffuse functions. The polarisability is the electronic part alone, from the dipole in small static fields."}, "checks_against_measurements": ["On 13 measured peak cross sections of main-group molecules (etchants, CO2 and halides of Si, Ga, Ge and Sn), BEB on Hartree–Fock's levels is off by a mean of 1.54 Å² (20.6%), and it misses the limits that were set beforehand (20% in values, 50% in their differences, and 85% of those with the right sign). Its mean signed error is -9.8%, and its largest is 3.71 Å². Its differences between related molecules are 38% off, and 10 of the 11 that are clearly not zero have the right sign. On those 13, BEB on G₀W₀'s levels is off by 22.7%, and misses the limits too. On 7 more (alcohols, oxides of nitrogen and C2H2), which are too few to judge, the two are off by 12.5% and 20.6%, or 16.1% and 19.5% with a rough value for SiMe4.", "The rates, and the cross sections away from the peak, aren't checked.", "On 240 measured photoelectron bands up to 20 eV, of 50 small closed-shell molecules with no metal (matched in order), G₀W₀ is off by a mean of 0.24 eV (1.6%) and at most 1.0 eV, which passes the limit of 3% that was set beforehand. On 58 measured first bands of closed shells, many with heavy atoms, G₀W₀ is off by a mean of 0.15 eV (1.3%) and at most 0.5 eV, which passes the limit of 3% that was set beforehand. Radicals' aren't checked.", "On 16 measured polarisabilities (of hydrides, halides, three metallocenes and OsO4), ωB97M-V is off by a mean of 0.31 Å³ (3.6%), which passes the limit of 6% that was set beforehand, as do its trends. It had no case like this one, so this counts as unchecked."], "vertical_ionisation_energy_eV": {"ωB97M-V": 7.69, "PBE0-D3(BJ)": 7.57, "r²SCAN-D4": 7.53, "B2GP-PLYP-D3(BJ)": 7.61, "CCSD(T)": 7.7}, "Hartree–Fock_orbitals_[binding_eV,kinetic_eV,electrons]": [[7.3, 15.8, 2, "moved to the ionisation energy"], [12.0, 20.7, 2], [15.1, 57.1, 2], [16.9, 57.0, 2], [20.6, 48.5, 2], [27.1, 122.7, 10], [37.7, 71.4, 2], [96.6, 89.6, 6], [143.9, 59.8, 2], [560.5, 794.4, 2]], "BEB_cross_section_Å²": {"8 eV": 0.114, "10 eV": 0.865, "12 eV": 1.51, "15 eV": 2.55, "20 eV": 3.97, "30 eV": 5.74, "50 eV": 7.19, "70 eV": 7.43, "100 eV": 7.18, "200 eV": 5.83, "500 eV": 3.58, "1000 eV": 2.23}, "its_peak": {"eV": 70, "Å²": 7.43}, "BEB_rate_coefficient_for_Maxwellian_electrons_m³_per_s": {"kT = 2 eV": {"value": 8.5e-16, "with_the_methods'_highest_and_lowest_ionisation_energies": [8.4e-16, 9.4e-16]}, "kT = 3 eV": {"value": 4.2e-15, "with_the_methods'_highest_and_lowest_ionisation_energies": [4.2e-15, 4.6e-15]}, "kT = 5 eV": {"value": 1.8e-14, "with_the_methods'_highest_and_lowest_ionisation_energies": [1.8e-14, 1.9e-14]}, "kT = 10 eV": {"value": 6.7e-14, "with_the_methods'_highest_and_lowest_ionisation_energies": [6.7e-14, 6.9e-14]}}, "on_G₀W₀'s_levels": {"G₀W₀_levels_[binding_eV,kinetic_eV,electrons,make-up]": [[7.6, 17.3, 2, "36% In 5p, 30% In 5s"], [11.6, 32.6, 2, "40% In 5s, 29% O 2p"], [13.5, 48.8, 2, "73% O 2p"], [15.4, 56.7, 2, "79% O 2p"], [19.5, 49.5, 2, "68% O 2p, 28% H 1s"], [23.9, 121.2, 10, "100% In 4d"], [32.9, 71.8, 2, "70% O 2s, 25% H 1s"], [84.3, 89.9, 6, "100% In 4p", "DFT's"], [127.4, 60.5, 2, "100% In 4s", "DFT's"], [523.8, 793.8, 2, "100% O 1s", "DFT's"]], "BEB_cross_section_Å²": {"8 eV": 0.131, "10 eV": 0.863, "12 eV": 1.53, "15 eV": 2.58, "20 eV": 4.08, "30 eV": 6.07, "50 eV": 7.71, "70 eV": 8.02, "100 eV": 7.8, "200 eV": 6.37, "500 eV": 3.92, "1000 eV": 2.44}, "its_peak": {"eV": 71, "Å²": 8.02}, "BEB_rate_coefficient_for_Maxwellian_electrons_m³_per_s": {"kT = 2 eV": 8.6e-16, "kT = 3 eV": 4.3e-15, "kT = 5 eV": 1.8e-14, "kT = 10 eV": 7e-14}, "agreement": "Its first level, at 7.63 eV, is 1% below ωB97M-V's vertical ionisation energy without its spin–orbit shift. Its peak is 8% above that on Hartree–Fock's levels, and its rate at kT = 3 eV is 1% above theirs."}, "in_ωB97M-V": {"dipole_moment_D": 2.15, "mean_polarisability_Å³": 9.23}, "atoms_in_ωB97X-D3(BJ)_Å": "In 0.000 0.000 0.000; H -0.766 1.661 0.434; O 0.384 0.554 2.567; H 1.190 0.716 3.065; H -0.006 1.413 2.354", "run_times": ["ωB97X-D3(BJ) relaxations of a neutral species, with its vibrations, and its single points in four functionals and with spin–orbit coupling, and its ions at that structure, its Hartree–Fock orbitals and its dipole in small fields, in PySCF (5 atoms): 190 s on 4 vCPUs (AMD EPYC).", "ωB97X-D3(BJ) single points of a neutral and its cation, with the neutral's Hartree–Fock orbitals and G0W0 levels, in PySCF (5 atoms): 18 s on 4 vCPUs (AMD EPYC)."]}